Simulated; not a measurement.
{"formula": "WMoSe2S2", "space_group": "P-6m2", "property": "point defect", "of": {"defect": "Cr on W's site"}, "method": {"name": "HSE06 supercell at one k-point, with the atoms held where r²SCAN+rVV10 left them after a search in PBEsol, and corrected for its size", "program": "VASP 6.6.1, with our DFT code for the band gap and the permittivities, and pydefect 0.10.1 for the correction", "known_error": "Twelve levels of V to Ni in five semiconductors, none an oxide or halide, lay 0.2 eV too near the valence band on average and up to 0.75."}, "notes": ["Charges from +2 to −2 were calculated, in a supercell of 54 atoms whose images lie 9.7 Å apart. There, at one mean-value k-point, away from Γ, VASP relaxed 24 defect structures with PBEsol, and then, with r²SCAN+rVV10, the best at each charge that the defect held. A relaxation stops, often at its first step in the second functional, once it is predicted to gain under 4 meV more in the first or 8 meV in the second, and that gain is counted. One that runs out of steps may have up to 50 meV left. The size correction (after Kumagai and Oba) uses a static permittivity of 6.1 to 14.9 by axis.", "Where Cr has a partly filled d or f shell, its levels are less sure, since its structures and spins come from semilocal functionals, and a hybrid too can misplace such a shell.", "Only the nearest neighbours are listed, so longer bonds may be left out."], "caution": "The crystal's structure or ground state is in some doubt; see the notes after the results.", "values": {"host_band_gap_eV": 1.25, "stable_charges": [0, -1], "transition_levels": [{"charges": "0/-1", "above_valence_band_eV": 0.4, "below_conduction_band_eV": 0.85}]}, "structure": {"cell": {"a": 3.232, "c": 12.814}, "sites": [["W", "1a", 0, 0, 0], ["Mo", "1d", "1/3", "2/3", 0.5], ["Se", "2g", 0, 0, 0.3687], ["S", "2h", "1/3", "2/3", 0.1204]], "relaxed_in": "r²SCAN+rVV10", "starting_structure": "a calculated one from the Alexandria database"}, "ground_state": {"method": "r²SCAN+rVV10", "program": "our DFT code", "energy_above_hull_meV_per_atom": 13, "magnetic_order": "none"}, "notes_on_the_results": {"notes": ["VASP then ran HSE06 on three of the defect's structures and on the perfect cell, with the atoms held. Those are the states that were stable in r²SCAN or might become so, with any other spin that lay lowest in PBEsol but that neither of the two could hold, and the hybrid hasn't tested any other charge. The valence-band top is the perfect cell's highest level, moved by r²SCAN's step from its k-point to the true top, and the gap of 1.3 eV is HSE06's by our DFT code. These values leave out spin–orbit coupling, which narrows the ground state's gap by 0.04 eV.", "As the Fermi level rises through the gap, the defect's charge goes from 0 to −1. (0/−1) lies 0.40 eV above the valence-band top and 0.85 eV below the conduction-band bottom. No positive state was found to be stable in the gap.", "Counting from the valence-band top, the study from r²SCAN+rVV10's energies, in the same gap, has (0/−1) at 0.84 eV.", "At a charge of 0, it has 6 S at 2.35 Å, where W had 6 S at 2.42 Å. At a charge of −1, with one unpaired electron and 61% of the atoms' spin on one Cr, it has 6 S at 2.32 to 2.37 Å, where W had 6 S at 2.42 Å.", "The remaining notes are on the crystal's structure and ground state.", "At its size, the gap in r²SCAN+rVV10 is typically 20 to 40% too narrow, by our tests, and can be under half the real one."]}, "run_times": {"this_property": ["Our DFT code, r²SCAN single point, 2 runs (6 atoms): 3 s (98 k-points) and 6 s (432 k-points) on 4 vCPUs (AMD EPYC).", "Our DFT code, r²SCAN single point with band energies, 3 runs (6 atoms): from 6 s (300 k-points, bands at 12 k-points) to 20 s (300 k-points, bands at 124 k-points) on 4 vCPUs, summing to 35 s.", "Our DFT code, HSE06 single point with band energies (6 atoms, 243 k-points, bands at 2 k-points): 54 s on 16 vCPUs (Intel Xeon).", "Our DFT code, HSE06 single point (6 atoms, 243 k-points): 59 s on 16 vCPUs (AMD EPYC).", "Our DFT code, r²SCAN DFPT Γ-point phonons, permittivity and Born charges with their ground state (6 atoms, 300 k-points, further k-points of its own for the field's response): 19 s on 16 vCPUs (AMD EPYC).", "pydefect, finite-size charge corrections, 22 runs: 2 to 4 s each on 4 vCPUs, summing to 57 s.", "Its runs, timed or not, include those on the perfect crystal, and the semilocal search for the defect's structures."]}}